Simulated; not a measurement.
{"formula": "AgMnOSe", "space_group": "P4/nmm", "property": "Bader charges", "method": {"name": "r²SCAN, with Bader's analysis of the density", "program": "our DFT code", "known_error": "In our tests on over 100 crystals, our DFT code's and VASP's mean charges of an element differed by 0.01 e in the median, and by about 0.3 e at most, in perchlorates, where our DFT code's match a calculation with all the electrons."}, "notes": ["A Bader charge is not an oxidation state: in a salt it's usually smaller, and in an alloy it also counts how the atoms share the space.", "Our own script averages the atoms' charges, and gives any maximum of the density on a bond between two like atoms of a non-metal or metalloid to those atoms.", "Electrons between the atoms, as in an electride, count as an atom's unless the density has a maximum there.", "The remaining notes are on the crystal's structure and ground state.", "Without a U, r²SCAN can turn an insulating sulfide or selenide with moments into a metal, as r²SCAN did GaV₄S₈ in our tests, though most such metals had no gap in HSE06 either.", "r²SCAN can give a metal moments that are too large, or that the real one lacks, and can choose the wrong order."], "structure": {"origin_choice": 2, "cell": {"a": 3.983, "c": 9.545}, "sites": [["Ag", "2a", 0.75, 0.25, 0], ["Mn", "2c", 0.25, 0.25, 0.4551], ["O", "2b", 0.75, 0.25, 0.5], ["Se", "2c", 0.25, 0.25, 0.1873]], "relaxed_in": "r²SCAN", "starting_structure": "a calculated one from the Open Quantum Materials Database"}, "values": {"mean_charges_e": {"Ag": 0.31, "Mn": 1.55, "O": -1.28, "Se": -0.58}, "mean_basin_volumes_Å3": {"Ag": 18.4, "Mn": 11.2, "O": 14.9, "Se": 31.1}}, "ground_state": {"method": "r²SCAN", "program": "our DFT code", "energy_above_hull_meV_per_atom": 150, "magnetic_order": "antiferromagnetic"}, "run_times": {"this_property": ["Our DFT code, r²SCAN single point with Bader charges (8 atoms, 588 k-points, spin-polarised): 1.8 min on 4 vCPUs (AMD EPYC)."]}}